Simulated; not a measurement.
{"formula": "Ba8Pt2Ag3", "space_group": "C2/m", "property": "electric field gradients and quadrupole couplings", "method": {"name": "r²SCAN", "program": "dft", "known_error": "These runs use the DFT code's usual PAW data, as the ground state did."}, "notes": ["The gradients are for atoms at rest. Vzz is the tensor's principal value of largest size. A coupling is the size of eQVzz/h, for the isotope's tabulated quadrupole moment Q (Stone, IAEA, INDC(NDS)-0833, 2021). A site's number counts its element's sites in the structure's order.", "Spin–orbit coupling is left out, which can move the gradients at and beside Pt. In our tests it moved some heavy elements' by next to nothing, and Bi's in Bi₂Se₃ by over half.", "We haven't compared a gradient at Pt with measurement, so the known error doesn't cover it.", "The gradients are those of the magnetic state, whose order, uneven filling of the orbitals or slight distortion can give a site a gradient or an asymmetry that the structure's symmetry forbids. Where it makes a site's atoms differ, the largest is given. An NQR line leaves out the hyperfine field of that order, which would split it."], "caution": "Some of these results are doubtful; see the notes after them.", "structure": {"cell": {"a": 16.463, "b": 9.378, "c": 8.043, "beta": 109}, "sites": [["Ba", "4i", 0.1299, 0, 0.7402], ["Ba", "4i", 0.3677, 0, 0.2715], ["Ba", "8j", 0.1372, 0.2436, 0.2715], ["Pt", "4i", 0.2518, 0, 0.5071], ["Ag", "2a", 0, 0, 0], ["Ag", "4h", 0, 0.2492, 0.5]], "relaxed_in": "r²SCAN", "starting_structure": "a calculated one from the Alexandria database"}, "values": {"sites": {"Ba1": {"Vzz_1e21_V_per_m2": -5.06, "asymmetry": 0.06, "isotope": "137Ba", "quadrupole_coupling_size_MHz": 28.9, "highest_NQR_line_MHz": 14.5}, "Ba2": {"Vzz_1e21_V_per_m2": -1.25, "asymmetry": 0.01, "isotope": "137Ba", "quadrupole_coupling_size_MHz": 7.12, "highest_NQR_line_MHz": 3.56}, "Ba3": {"Vzz_1e21_V_per_m2": -4.59, "asymmetry": 0.47, "isotope": "137Ba", "quadrupole_coupling_size_MHz": 26.2, "highest_NQR_line_MHz": 13.6}, "Pt": {"Vzz_1e21_V_per_m2": 4.77, "asymmetry": 0.89, "Vzz_axis": "towards a neighbouring Ba"}, "Ag1": {"Vzz_1e21_V_per_m2": 1.26, "asymmetry": 0.65}, "Ag2": {"Vzz_1e21_V_per_m2": 0.73, "asymmetry": 0.89}}}, "ground_state": {"method": "r²SCAN", "program": "dft", "energy_above_hull_meV_per_atom": 64, "magnetic_order": "ferromagnetic", "kind_of_order_is_decided_in_this_method": false}, "notes_on_the_results": {"notes": ["The gradient at Pt is what is left of large parts that cancel.", "At Ba1, Ba2, Ba3, Ag1 and Ag2, a coarser mesh of k-points may change the gradient by up to a quarter, or by 0.04 × 10²¹ V/m² where it is small.", "Where the asymmetry is near 1, Vzz's sign and axis say little.", "The remaining notes are on the crystal's structure and ground state.", "The magnetic order is undecided, since no order with opposed spins was tried. DFT often gives a metal weak moments that the real one lacks, so this one's may not be real."]}, "run_times": {"this_property": ["r²SCAN single point with electric field gradients (13 atoms, 324 k-points, spin-polarised): 2.6 min on 16 vCPUs (Intel Xeon).", "r²SCAN single point with electric field gradients on a coarser k-mesh as a check (13 atoms, 162 k-points, spin-polarised): 98 s on 16 vCPUs (Intel Xeon).", "Together these used 67 vCPU-minutes."]}}